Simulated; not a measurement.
{"title": "Selective deposition: binding and first reactions of hexyne [3-hexyne] on wurtzite CoO(0001) with 5.7 bridging OH per nm² (a model of cobalt's native oxide)", "notation": "A star marks what is bound to the surface. ·H marks a molecule or ligand that has taken up a hydrogen.", "series": [{"series": "Selective deposition: hexyne [3-hexyne] on each surface", "what_changes": "the surface"}, {"series": "Selective deposition: each inhibitor on wurtzite CoO(0001) with 5.7 bridging OH per nm² (a model of cobalt's native oxide)", "what_changes": "the inhibitor"}], "method": {"slab": "The slab was cut from the bulk crystal, with 3 bilayers, an OH across each pair of top Co, and H on half of its back's O, so that every Co is Co(II) with four bonds. The whole slab was relaxed, and its lowest bilayer then held. An anneal with a learned potential moved half of the OH to other pairs, which r²SCAN+rVV10 found lower. Its moments are opposed, in the lowest collinear order that a search found, and its lattice is kept hexagonal. For this record DFT relaxed all but the 40 held atoms of the slab's 120 (Co₄₈H₁₆O₅₆), in a periodic cell of 12.74 by 12.74 Å at 120° (1.40 nm²) that is 30 Å high.", "dft": "Plane-wave PAW DFT in our DFT code, with a cutoff of 540 eV (around which the plane waves fade out), the Γ point alone, Gaussian smearing of 0.01 eV and a dipole correction. Each gas is one molecule in a box, at the same cutoff. Structures were converged on r²SCAN+rVV10's own forces, to 0.03 eV/Å unless a doubt says otherwise, by our optimiser, in which a learned potential only chooses the next point. Each energy is then a single point with a search for lower electronic states, magnetic ones included. That search keeps the slab's magnetic order. The values in HSE06-D3(BJ), optB88-vdW and rev-vdW-DF2 are such single points on r²SCAN+rVV10's structures, and not those methods' own minima or saddles. ωB97M-V was run only where r²SCAN+rVV10 gives the slab a gap of over 1.2 eV in all the states concerned.", "search_for_poses": "Poses of the whole molecule were proposed by the learned potential PET-MAD-S 1.6.0, the learned potential PET-OMat-S 1.0.0 and another learned potential, from 320 starts and by brief heating. DFT relaxed 7 of the lowest. The bound state is the lowest that stayed whole, of those and of the reactions' own starts, and a lower one may exist.", "search_for_reactions": "The sorts of reaction were chosen by rule, from the molecule's groups and the face's sites. Each was searched with the potential PET-MAD (PET-MAD-S 1.6, learned from r²SCAN without spin), with D3(BJ) added, from many docked starts at a few sites of each kind and from the lowest poses, by climbing from half-made bonds and by driving them. A second search with a learned potential proposed further paths. DFT followed the likeliest paths of the likeliest sorts, going by their tops and by how firmly their products are held. A product is its own path's, and a lower one may lie at another site. A saddle has a negative curvature in DFT, and was followed down on both sides. No barrier was searched for between the gas, the bound state and a path's own start, unless its outcome or doubts say so. A lower path, or another reaction altogether, may exist.", "warnings": "The optimiser's points go through the program's interface for dynamics, which can warn of a trajectory's energy whenever the search jumps to an unrelated structure. A real change of electronic state at a given structure shows against its single point, and is then listed as a doubt.", "states": "All of these are r²SCAN+rVV10's, unless a key names another method. An atom's number is its place in the cell, and a bonded neighbour is any atom within about 1.3 times the sum of the covalent radii, which at a saddle can be a mere contact. An imaginary wavenumber is from DFT's curvature along a direction that the optimiser's model gave, so its size is a lower limit. Atoms' moments are Hirshfeld's. A slab's gap and edges are those of the whole thin slab at its k-points, surface states and underside included, so they aren't the material's own. Where a molecule has no bound empty level, its LUMO is a state of its box. The dipole is the whole cell's, and is positive where its positive end is on top. Lists of vibrations hold the other atoms still, and so can give a smaller imaginary one. Positions are those of the molecule and the atoms that hold it, with the vacuum along +z."}, "known_errors": ["This method's transition states missed our check against measurements: r²SCAN+rVV10 put 18 of 19, mostly of small molecules on silicon and metals, lower against the gas than experiments do, and was off by 0.38 eV on average (76% of their mean size, or 3.7 decades in a rate at 250 °C), and rev-vdW-DF2 by 0.30 eV (59%). A second check judged r²SCAN+rVV10's mean errors by pass marks that we fixed beforehand. Its measurements are mostly of small molecules, and its desorptions mostly of weakly bound ones, near 200 K. The 55 free-energy barriers to desorption from metals were 22% off, mostly too high, which passes, but is no better than guessing one value for all (rev-vdW-DF2 was 30% off, mostly too low, and misses). Without Au and Ag r²SCAN+rVV10's error is 32%, which would miss. The 31 on bare oxides and graphite were 18% off, which passes (rev-vdW-DF2 was 29% off, and misses). The 20 prefactors of desorption were 1.5 decades off, mostly too high, which only just passes, but is no better than guessing one value for all. The 16 free-energy barriers to a first reaction on metals were 26% off, mostly too low, which misses (rev-vdW-DF2 was 26% off, mostly too low, and misses). The 14 free-energy barriers to a layer's decomposition on metals were 51% off, mostly too high, which misses, and is no better than guessing one value for all (rev-vdW-DF2 was 50% off, and misses). The worst was four times too high, in a perfect layer that left its fragments no free site, and 3 more layers gave no value. The 10 chances that a precursor reacts at a collision were 4.2 decades off, too high in 8, which misses, and is no better than guessing one value for all (rev-vdW-DF2 was 4.0 decades off, too high in 8, and misses). About half of those references are our estimates from the dose that saturates a face, whereas the calculation is for its best site. The 12 chances that H₂ or CH₄ reacts at a collision with a metal were 1.6 decades off, too high in 12, which passes (rev-vdW-DF2 was 1.0 decades off, too high in 10, and passes). The 43 full layers' densities were 27% off, which misses. On metals the outcome was right for 42 of 43 molecules that react on heating, and 18 of 27 that leave whole, which misses. Another 5 of its slowest cases hadn't ended. No rate was checked for a precursor of Mo, Ru or Hf, on a native oxide, or for any precursor on a layer.", "In r²SCAN+rVV10, 39 bound states moved by 0.02 eV on average (1% of the binding), and by 0.2 eV at most. The tops of 34 fastest reactions moved by 0.11 eV (11% of the barrier): four were lower by 0.1 to 0.5 eV, and three were higher, the worst by 0.8 and 1.2 eV. Once a slower reaction's top fell by 0.5 eV, which made it the fastest. Both searches share their potentials and their rules for sites, so they can miss the same path.", "Four cases with cobalt's spin, three of them on its oxide, were repeated in VASP as r²SCAN+rVV10 single points. Of their 14 energies, 12 agree within 0.03 eV (by 1% of their mean size, on average). The other two are 0.4 and 1.1 eV higher in VASP (32% and 24%), which kept another spin in the first, and probably another electronic state in the second. Two repeats on the metal didn't finish.", "Outside the rates, energies are electronic ones, extrapolated to no smearing, with no zero-point, thermal or entropy terms and no spin–orbit coupling. They hold for this slab and coverage, and the slab's size wasn't varied for this case.", "The face is one ideal slab, without steps, defects or impurities other than any that its description names, and it carries one such molecule in each cell.", "These are calculated steps on ideal slabs, and no forecast of whether or where a film grows, even where the methods agree. A rule that we built on such steps called 22 of 50 published cases of selective deposition rightly (44%), where always saying “no selectivity” gets 25.", "On the cobalt oxide, rev-vdW-DF2 and optB88-vdW nearly close the slab's gap (to 0.1 and 0.2 eV, against 0.9 in r²SCAN+rVV10 and 2.6 in HSE06-D3(BJ)), so their values there deserve less trust. For two layers' loss by heat they put the products 0.4 to 1.1 eV (18 to 36%) below r²SCAN+rVV10's, where HSE06-D3(BJ) put them 0.3 eV above."], "doubts": ["A real native oxide is disordered, has the metal beneath it, and is closer to Co(OH)₂ and rock-salt CoO, whose Co has six bonds. Wurtzite stands in for those because a rock-salt slab had several orbital states within about 0.1 eV, between which repeated runs differed. No Hubbard U is applied to Co."], "binding": {"value": {"quantity": "adsorption energy, which is negative where it binds. With its sign turned it's the barrier to desorption, if none lies in the way of adsorption", "eV": {"r²SCAN+rVV10": -0.75, "HSE06-D3(BJ)": -0.7, "optB88-vdW": -0.74, "rev-vdW-DF2": -0.54}, "agreement": "The slab's 4 methods with dispersion agree on the sign, and span 0.21 eV, or 28% of r²SCAN+rVV10's value."}, "relaxed_poses_above_the_lowest_in_r²SCAN+rVV10_eV": "0.00 (it reacted), 0.01 (it reacted), 0.32, 0.32, 0.33, 0.55, 0.84. These are the relaxations' own energies, before any search for a lower magnetic state.", "held_by": "no bond or hydrogen bond, going by distances", "shortest_distances_Å": {"its H to the face's Co": 2.58}, "states": {"the surface alone": {"bonded_neighbours_Å": {"Co82": "O66 1.94, O78 1.95, O67 1.95, O107 1.99", "Co96": "O80 1.97, O77 1.98, O119 1.99, O76 2.00"}, "bader_charges_e": {"Co82": 1.26, "Co96": 1.28}, "moments_muB": {"cell": 0.0, "Co88": 2.56, "Co85": -2.56, "Co86": 2.56, "Co87": -2.56}, "gap_eV": {"r²SCAN+rVV10": 0.94, "HSE06-D3(BJ)": 2.61}, "band_edges_from_the_vacuum_eV": {"r²SCAN+rVV10": {"highest_filled": -4.19, "lowest_empty": -3.25}, "HSE06-D3(BJ)": {"highest_filled": -5.26, "lowest_empty": -2.65}}, "dipole_e_Å": -0.71}, "the free molecule": {"bonded_neighbours_Å": {"C121": "H129 1.09, H127 1.09, H128 1.09, C122 1.53", "H130": "C122 1.09", "H132": "C125 1.09"}, "bader_charges_e": {"C121": 0.06, "H130": 0.01, "H132": 0.01}, "homo_lumo_gap_eV": {"r²SCAN+rVV10": 5.93, "HSE06-D3(BJ)": 6.21}}, "the bound molecule": {"bonded_neighbours_Å": {"Co82": "O66 1.94, O67 1.95, O78 1.95, O107 2.00", "Co96": "O80 1.97, O77 1.98, O119 1.98, O76 2.01", "C121": "H127 1.09, H128 1.09, H129 1.09, C122 1.53", "H130": "C122 1.10", "H132": "C125 1.10"}, "bader_charges_e": {"Co82": 1.26, "Co96": 1.29, "C121": 0.05, "H130": 0.0, "H132": -0.01, "sum over the atoms from the gas": -0.02}, "moments_muB": {"cell": 0.0, "Co85": -2.56, "Co87": -2.56, "Co88": 2.56, "Co93": 2.56}, "gap_eV": {"r²SCAN+rVV10": 0.95, "HSE06-D3(BJ)": 2.63}, "dipole_e_Å": -0.57}}, "vibrations": {"method": "r²SCAN+rVV10, harmonic, with imaginary wavenumbers written as negative", "moving_atoms": "C6H10", "zero_point_energy_less_the_reactants_eV": 0.01, "wavenumbers_per_cm": [3110, 3110, 3109, 3101, 3033, 3029, 3025, 3024, 2962, 2927, 2309, 1504, 1501, 1483, 1482, 1452, 1441, 1393, 1387, 1337, 1324, 1278, 1275, 1165, 1097, 1091, 1076, 1073, 988, 929, 778, 774, 694, 520, 492, 338, 325, 243, 237, 153, 130, 97, 86, 76, 70, 59, 53, 29]}, "positions_Å": "O66 -0.15 3.85 12.05; O67 -1.75 6.62 12.05; O76 -3.09 -2.10 12.03; O77 -1.66 1.08 12.39; O78 -3.24 3.83 12.39; O80 -0.05 -1.69 12.39; Co82 -1.62 4.84 12.83; Co96 -1.77 -0.84 12.86; O107 -0.65 5.88 14.23; O119 -3.17 -0.84 14.27; C121 -0.86 -1.71 17.04; C122 -0.13 -0.80 16.04; C123 -0.74 0.51 15.94; C124 -1.29 1.59 15.91; C125 -1.88 2.91 15.94; C126 -1.19 3.84 16.94; H127 -0.81 -1.29 18.05; H128 -0.40 -2.70 17.06; H129 -1.91 -1.81 16.78; H130 -0.11 -1.28 15.06; H131 0.92 -0.69 16.33; H132 -1.83 3.37 14.94; H133 -2.95 2.83 16.17; H134 -1.29 3.46 17.96; H135 -1.64 4.84 16.90; H136 -0.13 3.92 16.71"}, "reactions": [{"sort": "addition of the face's O–H across its C≡C bond", "equation": "O–H* + hexyne → O–(hexyne·H)*", "outcome": "DFT's search first gave a path at whose start the molecule's C had already bonded to the face. DFT drove that back, to a minimum at about -0.71 eV in r²SCAN+rVV10, and the saddle on that way is the one given. The rest of the path has a saddle 1.55 eV lower in r²SCAN+rVV10, and any doubts or notes on a saddle are that part's. The other proposed paths weren't followed again. The product has a lower form, which a learned potential found and DFT relaxed, and the way to it wasn't calculated. The reaction energy is that form's.", "doubts": ["Some of these results are doubtful; see the notes after them."], "values": [{"quantity": "barrier, from the bound molecule to the highest saddle", "eV": {"r²SCAN+rVV10": 1.15, "HSE06-D3(BJ)": 2.3, "optB88-vdW": 0.45, "rev-vdW-DF2": 0.29}, "agreement": "The slab's 4 methods with dispersion span 2.01 eV, or 175% of r²SCAN+rVV10's value."}, {"quantity": "energy of the highest saddle, from the reactants apart", "eV": {"r²SCAN+rVV10": 0.4, "HSE06-D3(BJ)": 1.6, "optB88-vdW": -0.3, "rev-vdW-DF2": -0.25}, "agreement": "The slab's 4 methods with dispersion disagree on the sign, and span 1.90 eV, or 475% of r²SCAN+rVV10's value."}, {"quantity": "reaction energy with all the products on the surface, from the reactants apart", "eV": {"r²SCAN+rVV10": -1.93, "HSE06-D3(BJ)": -1.75, "optB88-vdW": -1.93, "rev-vdW-DF2": -1.84}, "agreement": "The slab's 4 methods with dispersion agree on the sign, and span 0.18 eV, or 9% of r²SCAN+rVV10's value."}], "notes": ["HSE06-D3(BJ)'s values are less sure, since the program warned of the saddle (dispersion reference change)."], "states": [{"state": "the saddle", "lengths_Å": {"H114–O119": 2.39, "O113–C124": 2.28, "O113–H114": 0.97}, "imaginary_wavenumber_per_cm": 175, "bonded_neighbours_Å": {"O113": "H114 0.97, Co93 1.88", "H114": "O113 0.97", "O119": "H120 0.96, Co96 1.89", "C124": "C123 1.33, C125 1.48, Co89 1.97"}, "bader_charges_e": {"O113": -1.12, "H114": 0.56, "O119": -1.2, "C124": -0.24}, "moments_muB": {"cell": 0.0, "Co96": -2.56, "Co88": 2.56, "Co94": -2.56, "Co85": -2.56}, "gap_eV": {"r²SCAN+rVV10": 0.21, "HSE06-D3(BJ)": 1.29}, "dipole_e_Å": -0.85}, {"state": "the settled product", "bonded_neighbours_Å": {"O113": "C124 1.32, Co93 2.06, Co89 2.17", "H114": "O119 0.96", "O119": "H114 0.96, Co96 1.98, Co84 2.04", "H120": "C123 1.10", "C123": "H120 1.10, C124 1.39, C122 1.51, Co92 2.17", "C124": "O113 1.32, C123 1.39, C125 1.51"}, "bader_charges_e": {"O113": -1.24, "H114": 0.55, "O119": -1.24, "H120": -0.02, "C123": -0.18, "C124": 0.64}, "moments_muB": {"cell": 0.0, "Co88": 2.61, "Co84": -2.59, "Co87": -2.56, "Co86": 2.56}, "gap_eV": {"r²SCAN+rVV10": 0.93, "HSE06-D3(BJ)": 2.57}, "dipole_e_Å": -0.48}], "vibrations_at_its_top": {"method": "r²SCAN+rVV10, harmonic, with imaginary wavenumbers written as negative", "moving_atoms": "C6H11O", "zero_point_energy_less_the_reactants_eV": -0.03, "wavenumbers_per_cm": [3697, 3118, 3097, 3089, 3074, 3057, 3027, 3005, 2997, 2991, 2976, 1565, 1481, 1480, 1473, 1463, 1454, 1446, 1383, 1379, 1320, 1300, 1281, 1255, 1093, 1068, 1061, 1051, 1034, 996, 904, 817, 783, 766, 756, 607, 574, 523, 467, 432, 318, 305, 252, 241, 190, 173, 156, 144, 128, 118, 95, 81, 50, -180]}, "positions_Å": {"the saddle": "Co89 6.60 1.50 12.93; Co92 7.90 -0.84 12.87; Co93 9.60 1.99 12.82; Co96 11.00 -0.77 12.94; O113 9.39 2.13 14.68; H114 9.85 1.39 15.11; O119 10.77 -0.80 14.81; H120 9.83 -0.77 15.04; C121 7.31 -2.21 15.78; C122 6.58 -0.89 15.60; C123 7.22 0.04 14.57; C124 7.25 1.35 14.78; C125 6.93 2.27 15.89; C126 5.42 2.36 16.09; H127 7.36 -2.77 14.84; H128 6.80 -2.84 16.51; H129 8.34 -2.06 16.12; H130 6.54 -0.36 16.56; H131 5.54 -1.09 15.32; H132 7.42 1.90 16.80; H133 7.34 3.26 15.69; H134 4.94 2.77 15.19; H135 5.19 3.04 16.92; H136 4.97 1.39 16.31", "the settled product": "Co84 14.13 -0.77 13.03; Co89 6.60 1.66 12.64; Co92 7.99 -1.00 12.86; Co93 9.40 1.87 12.83; Co96 11.27 -0.84 12.82; O113 7.98 1.72 14.31; H114 12.50 0.14 14.93; O119 12.56 -0.59 14.30; H120 9.59 -0.25 14.65; C121 8.87 -1.54 17.19; C122 8.39 -1.74 15.75; C123 8.55 -0.51 14.89; C124 7.68 0.58 14.90; C125 6.35 0.56 15.60; C126 6.24 1.72 16.59; H127 9.92 -1.22 17.20; H128 8.79 -2.46 17.77; H129 8.28 -0.77 17.69; H130 7.35 -2.08 15.74; H131 8.97 -2.56 15.30; H132 5.54 0.67 14.85; H133 6.19 -0.40 16.09; H134 7.02 1.66 17.35; H135 5.27 1.69 17.10; H136 6.34 2.67 16.07"}, "notes_on_the_results": {"doubts": ["Its top is that of an earlier step, on the one way that DFT traced back from its path's start, and another way might be lower."]}}], "other_sorts_that_were_searched": [{"sort": "scission of one of its C–H bonds", "equation": "hexyne → C₆H₉* + H*, by C–H scission", "outcome": "The potential ranked it behind those above, so DFT didn't follow it."}], "rates": {"about": "Rates are by transition-state theory, from each named method's energies on r²SCAN+rVV10's structures, with a value for each temperature. The spread is the range of the methods' logarithms. rev-vdW-DF2 and optB88-vdW are close kin, so their agreement shows little. Gases are ideal, with their translation, rigid rotation, symmetry number and spin. Calculated vibrations are r²SCAN+rVV10's harmonic ones, of the whole molecule and of the surface's light atoms that it engages. A small imaginary one counts as real, and any under 50 cm⁻¹ is raised to that. Every site is taken to cover 0.2 nm², to match the calculated one, to ignore its neighbours and to trap each molecule that strikes it while it's empty. Desorption follows from that by detailed balance. “At once” marks a constant over kT/h, about 10¹³ s⁻¹, where this theory fails and no spread is given. A reaction's rate is how fast an unreacted site is converted for good, if that were its only reaction. A product can fall back until its by-product leaves, or until a further step uses it up, which is assumed to take a second. Only the time that a site spends unreacted is counted, so a rate can exceed that step's. The rate includes the wait for a molecule, so it can't exceed the collisions, and methods that all reach that limit may still differ on the barrier. Tunnelling, other conformers and a weakly bound molecule's free gliding are left out, so the spread isn't the whole error. These are single steps on an ideal face, and not rates of growth.", "celsius": [150, 250, 350, 450], "gas_pressure_Pa": 10, "log10_collisions_with_a_site_per_second": [4.5, 4.4, 4.4, 4.3], "the_whole_molecule": {"vibrations": "calculated", "entropy_of_adsorption_J_per_mol_K_at_250_C_and_1_bar": -164, "desorption": {"log10_prefactor_per_second_at_250_C": 16.8, "arrhenius_activation_energy_eV_at_250_C": {"r²SCAN+rVV10": 0.66, "rev-vdW-DF2": 0.45, "optB88-vdW": 0.65, "HSE06-D3(BJ)": 0.61}, "log10_rate_constant_per_second": {"r²SCAN+rVV10": [8.9, 10.5, 11.5, 12.2], "rev-vdW-DF2": [11.5, 12.5, "at once", "at once"], "optB88-vdW": [9.0, 10.5, 11.5, 12.2], "HSE06-D3(BJ)": [9.5, 10.9, 11.9, 12.5], "spread": [2.6, 2.0, null, null]}}, "log10_share_of_sites_taken_if_it_did_not_react": {"r²SCAN+rVV10": [-4.5, -6.1, -7.1, -7.8], "rev-vdW-DF2": [-7.0, -8.1, -8.8, -9.3], "optB88-vdW": [-4.6, -6.1, -7.2, -7.9], "HSE06-D3(BJ)": [-5.1, -6.5, -7.5, -8.2], "spread": [2.5, 2.0, 1.7, 1.5]}}, "reactions": [{"equation": "O–H* + hexyne → O–(hexyne·H)*", "vibrations": "calculated", "over_its_transition_state_from_the_bound_molecule": {"log10_prefactor_per_second_at_250_C": 11.1, "arrhenius_activation_energy_eV_at_250_C": {"r²SCAN+rVV10": 1.1, "rev-vdW-DF2": 0.23, "optB88-vdW": 0.39, "HSE06-D3(BJ)": 2.25}, "log10_rate_constant_per_second": {"r²SCAN+rVV10": [-2.0, 0.5, 2.2, 3.5], "rev-vdW-DF2": [8.3, 8.8, 9.2, 9.5], "optB88-vdW": [6.4, 7.3, 7.9, 8.4], "HSE06-D3(BJ)": [-15.7, -10.6, -7.1, -4.6], "spread": [24.0, 19.4, 16.3, 14.1]}}, "log10_reverse_rate_constant_per_second": {"r²SCAN+rVV10": [-14.2, -9.0, -5.5, -2.9], "rev-vdW-DF2": [-5.3, -1.8, 0.6, 2.3], "optB88-vdW": [-5.9, -2.3, 0.2, 1.9], "HSE06-D3(BJ)": [-26.4, -18.9, -13.7, -10.0], "spread": [21.1, 17.1, 14.3, 12.3]}, "log10_chance_that_a_colliding_molecule_reacts_before_it_leaves": {"r²SCAN+rVV10": [-10.9, -9.9, -9.2, -8.7], "rev-vdW-DF2": [-3.1, -3.7, -4.6, -6.5], "optB88-vdW": [-2.6, -3.2, -4.0, -5.8], "HSE06-D3(BJ)": [-25.2, -21.5, -18.9, -17.1], "spread": [22.6, 18.3, 14.9, 11.3]}, "log10_rate_per_site_per_second": {"r²SCAN+rVV10": [-6.5, -5.5, -4.9, -4.4], "rev-vdW-DF2": [1.3, 0.7, -0.3, -2.1], "optB88-vdW": [1.8, 1.2, 0.4, -1.5], "HSE06-D3(BJ)": [-20.8, -17.1, -14.6, -12.7], "spread": [22.6, 18.3, 15.0, 11.2]}}]}, "run_times": ["placing of the adsorbate's starts, by geometry alone: 4 s on 4 vCPUs (Intel Xeon).", "relaxations with a learned potential, and not DFT, 2 runs (136 atoms): 2 to 46 s each on one shared H100.", "anneals by molecular dynamics, and relaxations with a learned potential, and not DFT, 2 runs (136 atoms): 22 to 43 s each on one shared H100.", "search for poses with the learned potential PET-MAD-S 1.6.0 and D3 (136 atoms): 1,672 s on 16 vCPUs (Intel Xeon).", "search for poses with the learned potential PET-OMat-S 1.0.0 and D3 (136 atoms): 741 s on 16 vCPUs (AMD EPYC).", "r²SCAN+rVV10 relaxation in our DFT code, with the learned potential PET-MAD choosing the steps (120 atoms): 413 s on 16 vCPUs (AMD EPYC).", "r²SCAN+rVV10 single point in our DFT code, with a search for lower electronic states, 11 runs (120 to 136 atoms): 245 to 683 s each on 16 vCPUs (AMD EPYC, Intel Xeon).", "r²SCAN+rVV10 relaxation of a molecule in our DFT code, with the learned potential PET-MAD choosing the steps (16 atoms): 26 s on 8 vCPUs (AMD EPYC).", "r²SCAN+rVV10 single point of a molecule in our DFT code, with a search for lower electronic states (16 atoms): 35 s on 8 vCPUs (AMD EPYC).", "r²SCAN+rVV10 relaxation in our DFT code, with the learned potential PET-MAD, given Zn for Co, choosing the steps, 9 runs (120 to 136 atoms): 34 to 91 s each on one H100.", "r²SCAN+rVV10 relaxation in our DFT code, with the learned potential PET-MAD, given Zn for Co, choosing the steps, 2 runs (136 atoms): 376 to 546 s each on 16 vCPUs (AMD EPYC, Intel Xeon).", "search for the step's paths with the learned potential PET-MAD and D3(BJ), 2 runs (136 atoms): 3,811 to 3,846 s each on 32 vCPUs (AMD EPYC).", "first guesses at the step's saddles with the learned potential PET-MAD and D3(BJ), 2 runs (136 atoms): 325 to 354 s each on 16 vCPUs (Intel Xeon).", "searches for saddles and their ends with a learned potential, and not DFT, 6 runs (136 atoms): 23 to 473 s each on one shared H100.", "turning groups about their bonds, with no energies, 2 runs: 2 to 3 s each on 4 vCPUs (AMD EPYC).", "checks of the proposed structures with the learned potential PET-MAD and D3(BJ), 2 runs (136 atoms): 133 to 434 s each on 8 vCPUs (Intel Xeon).", "r²SCAN+rVV10 search for saddles and their ends in our DFT code, with the learned potential PET-MAD, given Zn for Co, choosing the steps, 3 runs (136 atoms): 159 to 266 s each on one H100.", "rev-vdW-DF2 single point in our DFT code, with a search for lower electronic states, 4 runs (120 to 136 atoms): 125 to 211 s each on 16 vCPUs (AMD EPYC).", "optB88-vdW single point in our DFT code, with a search for lower electronic states, 4 runs (120 to 136 atoms): 152 to 254 s each on 16 vCPUs (AMD EPYC, Intel Xeon).", "HSE06-D3(BJ) single point in our DFT code, with a search for lower electronic states, 3 runs (120 to 136 atoms): 44 to 59 s each on one H100.", "rev-vdW-DF2 single point of a molecule in our DFT code, with a search for lower electronic states (16 atoms): 27 s on 8 vCPUs (AMD EPYC).", "optB88-vdW single point of a molecule in our DFT code, with a search for lower electronic states (16 atoms): 27 s on 8 vCPUs (AMD EPYC).", "HSE06-D3(BJ) single point of a molecule in our DFT code, with a search for lower electronic states (16 atoms): 35 s on 8 vCPUs (AMD EPYC).", "rev-vdW-DF2 single points on 3 structures in our DFT code, with a search for lower electronic states (136 atoms): 399 s on 16 vCPUs (AMD EPYC).", "optB88-vdW single points on 3 structures in our DFT code, with a search for lower electronic states (136 atoms): 655 s on 16 vCPUs (Intel Xeon).", "HSE06-D3(BJ) single points on 3 structures in our DFT code, with a search for lower electronic states (136 atoms): 154 s on one H100.", "r²SCAN+rVV10 force constants by finite differences in our DFT code, 18 runs (120 to 136 atoms): 789 to 4,227 s each on 16 vCPUs (AMD EPYC, Intel Xeon).", "r²SCAN+rVV10 force constants by finite differences in our DFT code (16 atoms): 436 s on 8 vCPUs (AMD EPYC).", "r²SCAN+rVV10 search for saddles and their ends in our DFT code, with the learned potential PET-MAD, given Zn for Co, choosing the steps (136 atoms): 7,067 s on 16 vCPUs (Intel Xeon).", "HSE06-D3(BJ) single point in our DFT code, with a search for lower electronic states (136 atoms): 1,707 s on 16 vCPUs (AMD EPYC)."]}